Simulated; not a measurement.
{"formula": "Sr3MgZn3", "space_group": "Cmcm", "property": "plasma frequency and Fermi velocity", "method": {"name": "r²SCAN", "program": "The DFT code and BoltzTraP2 26.3.1", "known_error": "In our tests on 28 metals, its plasma frequencies missed the measured ones by 13% in the median and were mostly too high, most of all in the magnets Fe and FeSn, at 1.7 and 2.6 times the measured."}, "notes": ["BoltzTraP2 interpolated the bands from 1668 irreducible k-points. The sums over the Fermi surface are at 300 K, without spin–orbit coupling. The plasma frequency is Drude's, unscreened. All electrons are taken to have one mean free path λ, which isn't calculated. Correlations that make electrons heavier are left out.", "These are the figures of the magnetic order that is given, and can change much with that order."], "caution": "The crystal's structure or ground state is in some doubt; see the notes after the results.", "structure": {"cell": {"a": 4.772, "b": 11.578, "c": 14.993}, "sites": [["Sr", "4c", 0, -0.006, 0.25], ["Sr", "8f", 0, 0.285, 0.1047], ["Mg", "4a", 0, 0, 0], ["Zn", "4c", 0, 0.6881, 0.25], ["Zn", "8f", 0, 0.4261, 0.5961]], "relaxed_in": "r²SCAN", "starting_structure": "a calculated one from the Alexandria database"}, "values": {"plasma_frequency_eV": 3.22, "rms_fermi_velocity_1e5_m_per_s": 4.1, "resistivity_times_mean_free_path_1e-16_ohm_m2": 22.0, "lowest_plasma_frequency_eV": 2.08, "highest_plasma_frequency_eV": 3.84, "resistivity_times_mean_free_path_along_best_axis_1e-16_ohm_m2": 16.6, "resistivity_times_mean_free_path_along_worst_axis_1e-16_ohm_m2": 41.7, "spin_polarisation_of_current_percent": 8}, "ground_state": {"method": "r²SCAN", "program": "dft", "energy_above_hull_meV_per_atom": 15, "magnetic_order": "ferromagnetic"}, "notes_on_the_results": {"notes": ["The plasma frequency is 3.84 eV along a, 3.48 along c and 2.08 along b, with a root mean square of 3.22.", "The resistivity times λ is 16.6 × 10⁻¹⁶ Ω m² along a, 19.3 along c and 41.7 along b, with a harmonic mean of 22.0.", "The mean plasma frequency is 2.37 eV for the majority spin and 2.18 eV for the minority spin, which add in squares. In these sums the two spins have 0.36 and 0.34 states per eV and atom, with root-mean-square velocities of 4.21 and 3.98 × 10⁵ m/s. With one relaxation time, the current's spin polarisation is 8%, in favour of the majority spin.", "The remaining notes are on the crystal's structure and ground state.", "DFT often gives a metal weak moments that the real one lacks, so this one's may not be real."]}, "run_times": {"this_property": ["r²SCAN single point with band energies, 10 runs (14 atoms, 288 k-points, spin-polarised): from 56 s (bands at 50 k-points) to 1.9 min (bands at 834 k-points) on 16 vCPUs (AMD EPYC), summing to 15 min.", "BoltzTraP2, band interpolation and Boltzmann transport, 5 runs (14 atoms): from 4 s (22 bands, 50 irreducible k-points) to 19 s (23 bands, 1,668 irreducible k-points) on 4 vCPUs (AMD EPYC), summing to 38 s.", "Together these used 4.1 vCPU-hours."]}}